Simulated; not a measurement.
{"subject": "Segregation of Re to the coincidence interface of Mo(110) with Ru(0001)", "series": ["Guests at the coincidence interface of Mo(110) with Ru(0001), in which the guest changes", "Re at the interfaces of Mo (bcc), in which the other material or the faces that meet changes"], "method": "Plane-wave PAW r²SCAN, at a cutoff of 450 eV, with no spin–orbit coupling, zero-point energy or entropy. The periodic cell has 154 sites and one guest for every 1.05 nm² of the interface, 9.5 Å from its images. Its size is fixed, and its second interface, whose atoms are held, is 13.3 Å away across the Mo. The learned potential PET-MAD proposed forms at the interface from 33 starts. r²SCAN relaxed 12 of those forms, mostly the likeliest to be lowest. The perfect crystal, in a cell of 128 sites, was searched likewise. The starts had the guest both on sites and in holes, and an atom that it replaces goes to the perfect crystal. A guest beside a vacancy wasn't tried, and a large one may lie lower there. Nor was it tried on the sites of the Ru or inside that, where it may lie lower. Relaxations ran to 0.015 eV/Å, looser than the program's default, on 4 k-points with a Gaussian smearing of 0.25 eV. Each energy is a single point on 24 k-points, at a smearing of 0.15 eV, with a search for lower electronic states, extrapolated to no smearing. In those the program solves a few k-points and interpolates to the rest, which isn't its default, and the search's trials take a coarser mesh. The other cells' meshes are about as dense. The other methods are such single points on r²SCAN's lowest structures, scaled to their own volume of Mo: PBEsol (360 eV, lengths × 0.9932) and RPBE (360 eV, lengths × 1.008). Neighbours are an element's atoms up to 1.25 times as far as its nearest. A segregation energy is a form's energy less that of the guest's lowest form in the perfect crystal, so a negative one means that the interface binds it. Whether the guest would dissolve or precipitate isn't tested.", "known_errors": "In our tests on 6 cases at interfaces, twice the area moved the lowest segregation energy by 0.04 eV on average (8% of the mean size, and at most 0.11 eV), and the change in the work of separation by 0.07 eV on average (8% of the mean size, and at most 0.18 eV). Harder searches on other potentials found a form over 0.05 eV lower, in the bulk or at the interface, in none of 20 random cases, and on the faces in 4 of 20. None of those tests had a compound wire or SiO2. ", "lab_check": "Too few measurements could be compared to pass or fail our segregation energies at interfaces. Against the only one, a loosely measured enthalpy at Al's interface with Al₂O₃, r²SCAN bound the guest too weakly, by 57% of the measured size.", "clean_interface": {"method": "r²SCAN", "surface_cells_of_wire_and_partner": [15, 16], "angle_between_their_shortest_lattice_vectors_deg": 24.7, "wire_strain_percent": 0, "partner_principal_strains_percent": [3.0, 0.9], "wire_thickness_A": 13.3, "partner_thickness_A": 8.6, "wire_atoms_in_a_full_layer": 15, "wire_atoms_added_at_the_interface": 0, "wires_outer_layers": [{"atoms": 15, "spacing_from_the_partners_first_layer_A": 2.27}], "pairs_across_the_interface": {"Mo-Ru": {"shortest_A": 2.43, "within_3.6_A": {"pairs_per_nm2": 51.3, "mean_A": 2.94}}}, "work_of_separation_J_m2": 4.95, "work_of_parting_one_layer_within_the_wire_J_m2": 5.99, "found_by": "learned potentials' searches over translations and the number of the wire's atoms, with the lowest forms relaxed in r²SCAN. The orientation and termination were chosen, and the interface was kept sharp."}, "in_the_perfect_crystal": [{"form": "in place of Mo", "r²SCAN": {"site_without_the_guest": {"neighbours": "14 Mo at a mean 2.91 Å", "Voronoi_volume_A3": 15.6}, "guest_to_neighbours_A": {"Mo": [2.72, 2.72, 2.72, 2.73, 2.73, 2.73, 2.73, 2.73, 3.14, 3.14, 3.14, 3.14, 3.14, 3.14]}, "guest_Voronoi_volume_A3": 15.6, "largest_move_of_the_host_A": 0.01, "guest_Bader_charge_e": -0.83}}], "at_the_interface": [{"form": "in place of Mo, 1.1 Å from the plane (the tightest site)", "such_places_per_nm2": 1.9, "r²SCAN": {"site_without_the_guest": {"neighbours": "3 Ru at a mean 2.77 Å and 10 Mo at a mean 2.89 Å", "Voronoi_volume_A3": 15.3}, "guest_to_neighbours_A": {"Ru": [2.62, 2.8, 2.86], "Mo": [2.64, 2.66, 2.68, 2.7, 2.72, 2.72, 3.1, 3.14, 3.19, 3.22]}, "guest_Voronoi_volume_A3": 15.2, "largest_move_of_the_host_A": 0.05, "guest_Bader_charge_e": -0.53, "segregation_energy_eV": -0.11}}, {"form": "in place of Mo, 3.4 Å from the plane", "such_places_per_nm2": 1.9, "r²SCAN": {"site_without_the_guest": {"neighbours": "14 Mo at a mean 2.91 Å", "Voronoi_volume_A3": 15.6}, "guest_to_neighbours_A": {"Mo": [2.72, 2.72, 2.72, 2.72, 2.72, 2.73, 2.73, 2.75, 3.09, 3.11, 3.13, 3.14, 3.15, 3.15]}, "guest_Voronoi_volume_A3": 15.5, "largest_move_of_the_host_A": 0.02, "guest_Bader_charge_e": -0.81, "segregation_energy_eV": -0.1}}, {"form": "in place of Mo, 3.4 Å from the plane", "such_places_per_nm2": 0.95, "r²SCAN": {"site_without_the_guest": {"neighbours": "14 Mo at a mean 2.91 Å", "Voronoi_volume_A3": 15.6}, "guest_to_neighbours_A": {"Mo": [2.72, 2.72, 2.72, 2.72, 2.73, 2.73, 2.74, 2.74, 3.12, 3.12, 3.14, 3.14, 3.14, 3.16]}, "guest_Voronoi_volume_A3": 15.6, "largest_move_of_the_host_A": 0.01, "guest_Bader_charge_e": -0.81, "segregation_energy_eV": -0.09}}, {"form": "in place of Mo, 3.4 Å from the plane", "such_places_per_nm2": 0.95, "r²SCAN": {"site_without_the_guest": {"neighbours": "14 Mo at a mean 2.92 Å", "Voronoi_volume_A3": 15.7}, "guest_to_neighbours_A": {"Mo": [2.72, 2.72, 2.73, 2.73, 2.73, 2.73, 2.74, 2.77, 3.13, 3.14, 3.14, 3.15, 3.15, 3.15]}, "guest_Voronoi_volume_A3": 15.7, "largest_move_of_the_host_A": 0.02, "guest_Bader_charge_e": -0.83, "segregation_energy_eV": -0.08}}, {"form": "in place of Mo, 3.4 Å from the plane", "such_places_per_nm2": 1.9, "r²SCAN": {"site_without_the_guest": {"neighbours": "14 Mo at a mean 2.91 Å", "Voronoi_volume_A3": 15.7}, "guest_to_neighbours_A": {"Mo": [2.71, 2.72, 2.72, 2.73, 2.73, 2.73, 2.74, 2.75, 3.11, 3.12, 3.14, 3.14, 3.15, 3.15]}, "guest_Voronoi_volume_A3": 15.6, "largest_move_of_the_host_A": 0.02, "guest_Bader_charge_e": -0.83, "segregation_energy_eV": -0.08}}, {"form": "in place of Mo, 3.4 Å from the plane", "such_places_per_nm2": 1.9, "r²SCAN": {"site_without_the_guest": {"neighbours": "14 Mo at a mean 2.91 Å", "Voronoi_volume_A3": 15.6}, "guest_to_neighbours_A": {"Mo": [2.7, 2.72, 2.72, 2.73, 2.73, 2.73, 2.73, 2.74, 3.11, 3.12, 3.14, 3.14, 3.15, 3.15]}, "guest_Voronoi_volume_A3": 15.6, "largest_move_of_the_host_A": 0.02, "guest_Bader_charge_e": -0.81, "segregation_energy_eV": -0.08}}, {"form": "in place of Mo, 1.1 Å from the plane (the roomiest site)", "such_places_per_nm2": 0.95, "r²SCAN": {"site_without_the_guest": {"neighbours": "1 Ru at a mean 2.43 Å and 10 Mo at a mean 2.90 Å", "Voronoi_volume_A3": 15.9}, "guest_to_neighbours_A": {"Ru": [2.44], "Mo": [2.64, 2.67, 2.68, 2.71, 2.78, 2.79, 2.98, 3.09, 3.1, 3.26]}, "guest_Voronoi_volume_A3": 15.6, "largest_move_of_the_host_A": 0.05, "guest_Bader_charge_e": -0.53, "segregation_energy_eV": 0.02}}], "lowest_form": {"segregation_energy_eV": {"r²SCAN": -0.11, "PBEsol": -0.12, "RPBE": -0.12}, "agreement": "The methods agree on the sign. In r²SCAN, PBEsol and RPBE the interface binds the guest. They span 0.01 eV, or 8% of the largest."}, "structure": {"about": "The lowest form at the interface, relaxed in r²SCAN, in Å, from the guest outwards. The interface is normal to z.", "cell": [[-5.457, -7.718, 0.0], [11.824, -2.573, 0.0], [-0.055, -0.078, 21.991]], "atoms": "Re 0.00 0.00 0.00; Ru -1.19 0.26 2.32; Mo -0.87 2.49 0.04; Mo 2.66 0.03 0.06; Mo -0.92 -1.26 -2.18; Mo 0.91 1.31 -2.18; Mo -2.71 0.07 0.05; Mo 0.90 -2.57 0.08; Ru 1.05 -1.24 2.27; Ru 1.20 1.38 2.20; Mo 1.82 -1.26 -2.17; Mo -1.82 1.31 -2.19; Mo -1.91 -2.55 0.05; Mo 1.86 2.63 0.04; Ru -1.31 -2.45 2.39; Ru -1.03 3.15 2.37; Ru 3.67 -0.25 2.33; Mo 0.00 -3.83 -2.17; Mo 0.00 0.02 -4.40; Ru -3.70 -0.94 2.22; Mo -3.64 -1.26 -2.19; Mo 3.63 1.32 -2.18; Mo 3.70 -2.45 0.04; Mo 0.00 3.88 -2.18; Mo -3.63 2.67 0.06; Ru -3.50 1.78 2.35; Ru -0.49 -1.12 4.44; Ru -0.31 1.60 4.42; Ru 0.77 -4.07 2.32; Ru 2.01 -0.02 4.42; Ru 3.23 -3.08 2.34; Ru 3.71 2.49 2.35; Mo 0.90 -2.54 -4.40; Mo 2.73 -3.82 -2.17; Mo 2.72 0.03 -4.40; Mo -2.73 0.03 -4.41; Mo -0.91 2.60 -4.40; Mo -2.73 -3.83 -2.19; Mo 4.55 -1.25 -2.20; Mo -4.54 1.32 -2.18; Mo -2.72 3.89 -2.17; Mo -4.57 -2.55 0.03; Ru -2.80 0.40 4.47; Mo 4.60 2.62 0.06; Mo -1.83 -2.55 -4.41; Mo -5.43 -0.02 0.05; Mo 1.81 2.60 -4.41; Mo 5.44 -0.01 0.01; Ru 1.70 -2.77 4.43; Ru 2.17 2.67 4.47; Ru -2.99 -2.30 4.43; Ru -3.95 -3.58 2.34; Ru -0.78 -3.92 4.45; Ru -2.58 3.14 4.44; Ru -3.23 4.56 2.32; Ru -0.04 4.34 4.44; Mo 3.63 -2.54 -4.39; Mo -3.64 2.60 -4.40; Ru 4.21 -1.70 4.41; Ru 4.50 1.09 4.42; Ru -6.06 0.83 2.33; Ru 6.11 0.98 2.23; Ru -1.22 0.30 6.53; Ru 1.12 -1.31 6.49; Ru 1.27 1.39 6.50; Mo -0.92 -1.26 -6.64; Mo 0.90 1.31 -6.63; Mo -4.56 -2.55 -4.41; Mo 4.55 2.60 -4.40; Mo -6.37 -1.26 -2.17; Ru -6.15 -1.94 2.29; Mo 6.37 1.32 -2.18; Ru -5.28 -0.64 4.43; Mo 1.81 -1.26 -6.63; Mo -1.83 1.31 -6.63; Mo 5.45 0.03 -4.40; Mo -5.46 0.03 -4.41; Ru -5.08 2.07 4.42; Ru -1.40 -2.42 6.53; Ru -0.96 3.05 6.52; Ru 3.59 -0.22 6.52; Ru -3.71 -0.88 6.51; Ru -3.50 1.85 6.54; Mo -0.01 -3.83 -6.63; Mo 3.63 1.31 -6.63; Mo -3.65 -1.26 -6.63; Mo -0.01 3.88 -6.64; Mo 7.28 2.60 0.08; Ru 0.80 -4.07 6.52; Mo -7.30 -2.56 0.07; Ru 3.30 -2.99 6.49; Ru 3.77 2.50 6.54; Mo 2.72 -3.83 -6.63; Mo 4.54 -1.26 -6.63; Mo 2.72 3.88 -6.63; Mo -4.55 1.31 -6.63; Mo -2.73 3.89 -6.63; Ru -3.90 -3.59 6.53; Ru 7.00 2.24 4.46; Ru -3.24 4.58 6.52; Ru -0.40 -1.08 8.59; Ru -0.35 1.62 8.63; Mo -0.02 0.02 -8.86; Mo -7.28 -2.54 -4.40; Mo 7.28 2.60 -4.40; Ru -6.00 0.78 6.52; Ru 2.07 -0.02 8.67; Ru 6.10 0.96 6.48; Ru -7.78 -1.85 4.44; Ru -2.81 0.40 8.71; Ru -6.21 -1.92 6.49; Ru 1.75 -2.79 8.63; Mo 0.90 -2.54 -8.86; Mo -0.92 2.59 -8.85; Mo 2.71 0.03 -8.87; Mo -2.74 0.02 -8.86; Mo 6.36 1.31 -6.63; Mo -6.38 -1.26 -6.63; Ru 2.18 2.66 8.71; Mo -1.84 -2.55 -8.85; Mo 1.80 2.59 -8.86; Ru -2.95 -2.33 8.63; Ru -2.49 3.06 8.61; Ru -0.87 -3.87 8.61; Ru 4.19 -1.74 8.58; Ru 4.54 1.08 8.61; Mo 3.63 -2.54 -8.86; Mo -3.65 2.61 -8.85; Ru -5.30 -0.59 8.67; Ru -5.08 2.10 8.61; Mo 4.54 2.60 -8.85; Mo -4.57 -2.55 -8.86; Mo 5.45 0.03 -8.83; Mo -5.47 0.02 -8.87; Ru -5.48 -3.28 8.59; Mo 0.86 1.22 10.89; Mo -1.06 -1.40 10.90; Mo 1.72 -1.35 10.88; Mo -1.88 1.26 10.93; Ru 7.04 2.29 8.75; Mo -0.10 3.71 10.90; Mo 3.54 1.24 10.92; Mo -3.73 -1.32 10.89; Mo 0.02 -3.91 10.91; Mo 7.27 2.61 -8.84; Mo -7.28 -2.54 -8.86; Ru -7.81 -1.83 8.63; Mo 2.68 -3.88 10.91; Mo 4.54 -1.25 10.92; Mo -4.60 1.21 10.92; Mo -2.83 3.89 10.91; Mo -2.78 -3.89 10.93; Mo 6.27 1.20 10.91; Mo -6.44 -1.36 10.88"}, "run_times": ["relaxations with the learned potential PET-MAD, which propose the guest's sites, 2 runs (128 to 154 atoms): 66 to 113 s each on 16 vCPUs (AMD EPYC, Intel Xeon).", "r²SCAN relaxation, 18 runs (128 to 154 atoms): 177 to 976 s each on 8 vCPUs (AMD EPYC, Intel Xeon).", "r²SCAN single point, with a search for lower electronic states, in the DFT code, 2 runs (128 to 154 atoms): 340 to 1,393 s each on 16 vCPUs (AMD EPYC).", "r²SCAN single point, with a search for lower electronic states, in the DFT code (128 atoms): 40 s on one H200.", "PBEsol stresses of the perfect crystal, for its lattice, in the DFT code (1 atoms): 5 s on 16 vCPUs (AMD EPYC).", "PBEsol single point, with a search for lower electronic states, in the DFT code, 2 runs (128 to 154 atoms): 366 to 605 s each on 16 vCPUs (Intel Xeon).", "PBEsol single point, with a search for lower electronic states, in the DFT code (128 atoms): 25 s on one H200.", "RPBE stresses of the perfect crystal, for its lattice, in the DFT code (1 atoms): 4 s on 16 vCPUs (AMD EPYC).", "RPBE single point, with a search for lower electronic states, in the DFT code, 2 runs (128 to 154 atoms): 561 to 1,498 s each on 16 vCPUs (Intel Xeon).", "RPBE single point, with a search for lower electronic states, in the DFT code (128 atoms): 15 s on one H200.", "r²SCAN single point, with a search for lower electronic states, in the DFT code, 7 runs (154 atoms): 57 to 84 s each on one H100.", "PBEsol single point, with a search for lower electronic states, in the DFT code (154 atoms): 28 s on one H100.", "RPBE single point, with a search for lower electronic states, in the DFT code (154 atoms): 28 s on one H100."]}